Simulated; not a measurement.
{"formula": "K3Bi5Cu2S10", "space_group": "Pnnm", "property": "effective masses", "method": {"name": "r²SCAN+rVV10 without spin–orbit coupling or phonons, as the bare bands' conductivity masses, averaged over each edge's carriers at 300 K", "program": "The DFT code and BoltzTraP2 26.3.1", "known_error": "Without spin–orbit coupling, masses in compounds of Tl, Pb, Bi, Po or At can be far off, and in our tests on two lead chalcogenides were about four times the measured ones or more."}, "notes": ["A carrier's mass is the harmonic mean over directions.", "The distance to the next band is the least at one k-point, among the states within 0.1 eV of the edge.", "Spin–orbit coupling on its heavy atoms can change the masses markedly.", "Values are capped at 50 mₑ. A heavier mass is only rough, and the interpolation's noise can make it far too light.", "The remaining notes are on the crystal's structure and ground state.", "The ground state's band edges weren't searched for again with spin–orbit coupling, so its gap with that may be too wide. The ground state's two gaps alone don't show whether spin–orbit coupling has inverted the bands.", "r²SCAN+rVV10 puts Cu's and Ag's filled d levels too high, so such a compound's gap is typically 0.6 to 1.1 eV too narrow, and can close.", "With spin–orbit coupling a gap in r²SCAN+rVV10 is usually too narrow, unless the bands are inverted, so it needn't be nearer the real one than the gap without."], "structure": {"cell": {"a": 14.16, "b": 17.632, "c": 4.017}, "sites": [["K", "2a", 0, 0, 0], ["K", "4g", 0.4745, 0.2472, 0], ["Bi", "2c", 0, 0.5, 0], ["Bi", "4g", 0.2704, 0.6043, 0], ["Bi", "4g", 0.2794, 0.9029, 0], ["Cu", "4g", 0.2159, 0.2534, 0], ["S", "4g", 0.0935, 0.3589, 0], ["S", "4g", 0.1145, 0.1493, 0], ["S", "4g", 0.1994, 0.7652, 0], ["S", "4g", 0.34, 0.4622, 0], ["S", "4g", 0.3762, 0.0552, 0]], "relaxed_in": "r²SCAN+rVV10", "starting_structure": "a measured one from the Crystallography Open Database"}, "values": {"electron_mass_mₑ": 0.5, "electron_masses_by_direction_mₑ": {"along c": 0.17, "along b": 23, "along a": 34}, "electron_density_of_states_mass_mₑ": 2.1, "effective_density_of_conduction_states_at_300_K_per_cm3": 7.6e+19, "conduction_bottom_at": "Γ", "distance_to_the_next_conduction_band_eV": 0.0, "hole_mass_mₑ": 1.3, "hole_masses_by_direction_mₑ": {"along c": 0.44, "along b": "over 50", "along a": "over 50"}, "hole_density_of_states_mass_mₑ": 6.1, "effective_density_of_valence_states_at_300_K_per_cm3": 3.8e+20, "valence_top_at": "Γ", "distance_to_the_next_valence_band_eV": 0.0}, "ground_state": {"method": "r²SCAN+rVV10", "program": "dft", "energy_above_hull_meV_per_atom": 4, "magnetic_order": "none"}, "notes_on_the_results": {"notes": ["Holes, whose edge lies at Γ: 0.44 mₑ along c, 590 along b and 2100 along a, with a harmonic mean of 1.31. Their density-of-states mass, with all bands and valleys, is 6.14 mₑ. Two bands meet at the edge, to within 5 meV."]}, "run_times": {"this_property": ["r²SCAN+rVV10 single point with band energies, 7 runs (40 atoms, 28 k-points): from 17 s (bands at 1 k-point) to 2.1 min (bands at 320 k-points) on 16 vCPUs (AMD EPYC), summing to 7.7 min.", "BoltzTraP2, band interpolation and Boltzmann transport (40 atoms, 14 bands, 399 irreducible k-points): 11 s on 4 vCPUs (AMD EPYC).", "Together these used 2.1 vCPU-hours."]}}